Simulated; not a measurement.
{"formula": "Ge3Ir2S3", "space_group": "R-3", "property": "point defect", "of": {"defect": "Ge vacancy", "site": ["Ge", "18f", 0.0168, 0.1781, 0.3399]}, "method": {"name": "HSE06 supercell at one k-point, with the atoms held where r²SCAN left them after a search in PBEsol, and corrected for its size", "program": "VASP 6.6.1, with our DFT code for the band gap and the permittivities, our DFT code for the step to the valence-band top, and pydefect 0.10.1 for the correction", "known_error": "This sort of defect wasn't checked systematically, but donors' levels deeper than 0.1 eV were 0.3 eV from measured ones on average, and anion vacancies' 0.5 eV. Any check of this hybrid's levels against measurement, here or in the notes, used r²SCAN's step from the supercell's highest filled level to the valence-band top. None was repeated with the hybrid's own step, which is used here. That step is calculated in our DFT code, and is taken to be the same in VASP."}, "notes": ["Each charge's spin was chosen at a k-point that splits degenerate levels, and in PBEsol unless another came close there, so a higher one may be the true one.", "The remaining notes are on the crystal's structure and ground state.", "The gap in r²SCAN is typically 20 to 30% too narrow, by our tests."], "caution": "Some of these results are doubtful; see the notes after them.", "values": {"host_band_gap_eV": 1.59, "stable_charges": [0, -1, -2, -3], "transition_levels": [{"charges": "0/-1", "above_valence_band_eV": 0.24, "below_conduction_band_eV": 1.35}, {"charges": "-1/-2", "above_valence_band_eV": 0.59, "below_conduction_band_eV": 1.0}, {"charges": "-2/-3", "above_valence_band_eV": 1.38, "below_conduction_band_eV": 0.21}]}, "structure": {"cell": {"a": 11.768, "c": 14.482}, "sites": [["Ge", "18f", 0.0168, 0.1781, 0.3399], ["Ge", "18f", 0.0588, 0.6, 0.6027], ["Ir", "6c", 0, 0, 0.2482], ["Ir", "18f", 0.0004, 0.4987, 0.7528], ["S", "18f", 0.0251, 0.1881, 0.8348], ["S", "18f", 0.0508, 0.596, 0.0958]], "relaxed_in": "r²SCAN", "starting_structure": "a calculated one from the Open Quantum Materials Database"}, "ground_state": {"method": "r²SCAN", "program": "our DFT code", "energy_above_hull_meV_per_atom": 0, "magnetic_order": "none"}, "notes_on_the_results": {"notes": ["Charges from +2 to −4 were calculated, in a supercell of 64 atoms whose images lie 11.8 Å apart. There, at one mean-value k-point, away from Γ, VASP relaxed 21 defect structures with PBEsol, and then, with r²SCAN, the best at each charge that the defect held. A relaxation stops, often at its first step in the second functional, once it is predicted to gain under 4 meV more in the first or 8 meV in the second, and that gain is counted. One that runs out of steps may have up to 50 meV left. The size correction (after Kumagai and Oba) uses a static permittivity of 16.6 to 17.0 by axis. Of two sites it is on the one that is lowest at a charge of 0, by 0.31 eV in PBEsol. Its other charges were started only there, and on another site its levels may differ.", "VASP then ran HSE06 on six of the defect's structures and on the perfect cell, with the atoms held. Those are the states that were stable in r²SCAN or might become so, and the hybrid hasn't tested any other charge. The valence-band top is the perfect cell's highest level, moved by HSE06's own step from its k-point to the true top, and the gap of 1.6 eV is HSE06's by our DFT code. These values leave out spin–orbit coupling, which hardly changes the ground state's gap. The step from the perfect cell's highest filled level to the valence-band top is 0.73 eV, by two HSE06 runs in our DFT code on r²SCAN's structures: the perfect supercell at its one k-point, and the crystal's own cell on a k-mesh. Having only one k-point shifts that level, usually downwards through the exact exchange, and counting the step from it cancels that error.", "As the Fermi level rises through the gap, the defect's charge goes from 0 to −1, then −2, then −3. (0/−1) lies 0.24 eV above the valence-band top and 1.35 eV below the conduction-band bottom. (−1/−2) lies 0.59 eV above the valence-band top and 1.00 eV below the conduction-band bottom. (−2/−3) lies 1.38 eV above the valence-band top and 0.21 eV below the conduction-band bottom. No positive state was found to be stable in the gap.", "Counting from the valence-band top, the study from r²SCAN's energies, in the same gap, has (0/−1) at 0.24 eV; (−1/−2) at 0.66 eV; (−2/−3) at 1.26 eV.", "At a charge of 0, its 2 nearest S (at first 2.37 to 2.57 Å away) move by up to 0.1 Å outwards and 0.2 Å inwards, and its 2 nearest Ir (at first 2.39 Å away) move about 0.1 Å outwards. At a charge of −1, with one unpaired electron and 56% of the atoms' spin on one Ir, its 2 nearest S (at first 2.37 to 2.57 Å away) move about 0.05 Å inwards, and its 2 nearest Ir (at first 2.39 Å away) move about 0.05 Å outwards. At a charge of −2, with two unpaired electrons and 72% of the atoms' spin on two Ir, its 2 nearest S (at first 2.37 to 2.57 Å away) move by under 0.05 Å on average, and its 2 nearest Ir (at first 2.39 Å away) move about 0.1 Å outwards. At a charge of −3, with one unpaired electron and 62% of the atoms' spin on one Ir, its 2 nearest S (at first 2.37 to 2.57 Å away) move by up to 0.1 Å outwards and 0.1 Å inwards, and its 2 nearest Ir (at first 2.39 Å away) move about 0.05 Å outwards.", "That near the conduction-band bottom, and at so high a charge, (−2/−3) may not lie in the gap at all, given the error of the correction for the cell's size.", "In r²SCAN another spin lay about as low at a charge of −2. The hybrid wasn't run with that spin, so such a charge may be more stable than it seems here."]}, "run_times": {"this_property": ["Our DFT code, HSE06 single point with band energies (32 atoms, 32 k-points, bands at 1 k-point): 3.4 min on 32 vCPUs (AMD EPYC).", "Our DFT code, r²SCAN single point with band energies (32 atoms, 32 k-points, bands at 4 k-points): 11 s on 16 vCPUs (AMD EPYC).", "Our DFT code, r²SCAN DFPT Γ-point phonons, permittivity and Born charges with their ground state (32 atoms, 54 k-points, further k-points of its own for the field's response): 12 s on one H100 GPU.", "pydefect, finite-size charge corrections, 28 runs: 1 to 3 s each on 4 vCPUs, summing to 56 s.", "Our DFT code, HSE06 single point of the perfect supercell for the step to the valence-band top (64 atoms, 1 k-point): 36 s on 16 vCPUs (Intel Xeon).", "Our DFT code, HSE06 single point with band edges for the step to the valence-band top (32 atoms, 27 k-points): 57 s on 16 vCPUs (Intel Xeon).", "Its runs, timed or not, include those on the perfect crystal, and the semilocal search for the defect's structures."]}}